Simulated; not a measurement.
{"title": "Infrared bands before and after a step. Co-reactant's ligand exchange, on α-cristobalite SiO₂(101) with 4.9 single silanols per nm²: first HfCl₄ binds at O–H and loses Cl as HCl; and in this step tBuOH replaces the grafted group's Cl with OtBu, releasing HCl", "sort": "co-reactant's ligand exchange", "process": "Steps of this sort occur in a co-reactant's half-cycle of atomic layer deposition. These molecules and this surface are one of many combinations that were calculated for comparison, and need not be a working process.", "equation": "O–HfCl₃* + tBuOH → O–HfCl₂(OtBu)* + HCl", "notation": "A star marks what is bound to the surface. The atoms before a grafted atom count the surface's hydrogens that its ligands have taken, and it may be bonded to more.", "surface": "α-cristobalite SiO₂(101) with 4.9 single silanols per nm², carrying the product of O–H* + HfCl₄ → O–HfCl₃* + HCl. Its Hf atom is bonded to one O and one OH of the face's own", "molecules": ["HfCl₄, hafnium tetrachloride", "tBuOH, tert-butanol", "HCl, hydrogen chloride"], "series": [{"series": "on α-cristobalite SiO₂(101) with 4.9 single silanols per nm²: first MCl₄ binds at O–H and loses Cl as HCl; and in this step tBuOH replaces the grafted group's Cl with OtBu, releasing HCl", "what_changes": "the central atom M", "here": "Hf"}, {"series": "on α-cristobalite SiO₂(101) with 4.9 single silanols per nm²: first HfL₄ binds at O–H and loses L as HL; and in this step tBuOH replaces the grafted group's L with OtBu, releasing HL", "what_changes": "the ligand L", "here": "Cl"}, {"series": "on α-cristobalite SiO₂(101) with 4.9 single silanols per nm²: first HfCl₄ binds at O–H and loses Cl as HCl; and in this step HY replaces the grafted group's Cl with Y, releasing HCl", "what_changes": "the molecule HY", "here": "tBuOH"}], "method": {"structures": "The slab was cut from the bulk crystal, with two sheets of tetrahedra. Its lowest layers are held at the bulk's places, and their cut bonds are capped with H. Its top was annealed with the learned potential PET-MAD-S 1.6, and r²SCAN+rVV10 then chose among several forms. The cell has r²SCAN+rVV10's own lattice constants. A learned potential (or in a few steps a rule) proposed the step's product, and r²SCAN+rVV10 in our DFT code relaxed it and the surface before the step. Lower forms may exist. The periodic cell is 12.86 by 12.86 Å at 99°, with about 10 Å of vacuum along z. For this record each method relaxed all but the 40 held atoms again, in that same cell, by our quasi-Newton optimiser on VASP's forces, to 0.015 eV/Å unless a doubt says otherwise.", "dft": "Plane-wave PAW DFT in VASP 6.6.1, with a cutoff of 520 eV, the Γ point alone, Gaussian smearing of 0.01 eV, a dipole correction, and no spin unless a note says so. A value is r²SCAN+rVV10's unless it names another method.", "vibrations": "Each method's force constants are from central differences of its forces, at ±0.03 Å, or ±0.015 Å for an H on C, N, O, F or another H. Only the atoms whose positions are listed move: the added and the reacting groups, some other groups whose bond to H the step stretches, shortens or turns, and some of the atoms that hold them. The others are held in place, and atoms that a translation of the slab relates share their constants.", "bands": "A band gathers nearby modes with one assignment, and gives their summed intensity and their mean wavenumber, weighted by the intensities of r²SCAN+rVV10's modes. Another method's modes, and those with every moving H replaced by D, are matched by overlap, and left out where that is poor. Modes under 300 cm⁻¹ aren't given, nor the slab's own, nor most that are dark because like groups move out of phase. A band's coupling is the kinetic energy that the held neighbours would have as free masses, as a share of its own. It's stated from 4%, where the band is less sure, and the band is left out from 8%, or from 30% for a ligand's own motion. Some that are given still lie among the slab's own phonons, and would mix with them.", "assignments": "Our code makes the assignments, by each bond's share of the potential energy and the bends' kinetic energies. Shares are rough for bends, and for bonds in a ring or a bridge, so a name with a share under half is unsure too. “On” lists a group's bonded neighbours, and a dash says nothing of a bond's order. Symmetric and antisymmetric compare a bridge's bonds to like atoms, and otherwise the like bonds of the atom that is named first. A skeletal bend changes the directions of the named atom's bonds to heavy atoms. Its share is scaled down above 1100 cm⁻¹, where such motion is mostly recoil. A group is called hydrogen-bonded if its H points towards a C, N, O or F within 2.2 Å, and weakly so within 2.6 Å. Those limits are 2.3 and 2.9 Å for a heavier chalcogen or halogen, and 1.8 and 2.05 Å for a hydride. A force constant is the Cartesian one between the bond's two atoms, along the bond, and not a valence one.", "intensities": "An intensity is the usual double-harmonic one, per mole of cells, for only the named directions of the field. The normal one is from the slope of the whole cell's dipole, so it includes the slab's screening, and is that for a field in the vacuum. That slope is found from the forces in fields of ±0.1 V/Å in PBEsol, and otherwise from the displacements. The in-plane one sums both directions, from PBEsol's Born charges by perturbation theory, with no dipole correction. These are rough on so few k-points, and what their sum misses zero by is taken off the slab's own heavy atoms. ", "anharmonicity": "“With anharmonicity” is an estimate for stretches of H, which takes each bond as a Morse oscillator whose exponent is from DFT's forces at ±0.06 Å, with one exponent for all of a carbon's H. It's rough for hydrogen-bonded groups."}, "known_errors": ["Against 27 measured bands of groups on oxides and nitrides, mostly as powders or films, r²SCAN+rVV10's wavenumbers (with anharmonicity for stretches of H, and otherwise harmonic) are a median 1.5% off, or 27 cm⁻¹, with 11 too high. 25 are within 6%, and the worst is 9% off. Of 24 differences of 20 cm⁻¹ or more between like bands, 19 have the right sign, and their median error is 60%. 2 more measured bands couldn't be matched with a calculated one. 1 hadn't finished, and couldn't turn the verdict. That missed our marks, which were a median of 2.5%, nine in ten within 6%, four signs in five, and differences to 50%.", "Intensities weren't checked on surfaces. In 21 measured bands of 8 small gases, r²SCAN+rVV10's are a median 18% off, and lie between 0.7 and 1.6 times the measured ones, which are themselves unsure by 10 to 20%.", "On 10 structures, letting one more shell of atoms move moved the bands above 1200 cm⁻¹ by a median of under 0.1% (at most 0.9%), and moved or split the lower ones by a median 0.7% (at most 7.4%). The former's intensities of over 10 km/mol changed by a median of under 1% (at most 87%).", "On 10 structures, a cutoff of 800 eV with finer grids (or on a metal a finer k-mesh and semicore shells) moved the bands above 1200 cm⁻¹ by a median 0.4% (at most 0.9%), and moved or split the lower ones by a median 0.2% (at most 2.1%). The former's intensities of over 10 km/mol changed by a median 3% (at most 25%).", "Wavenumbers are unscaled, and are for this one structure at rest, with its periodic images moving in phase. Overtones, Fermi resonances, line widths, temperature, other conformers and sites, and coupling to groups that are held are all left out."], "before_the_step": {"moving_atoms": "HfSi₄H₃O₄Cl₃", "modes_given": "12 of 45", "bands": [{"assignment": "O–H stretch of weakly hydrogen-bonded OH on Si", "at": "O106", "modes": 1, "harmonic_per_cm": {"r²SCAN+rVV10": 3783, "rev-vdW-DF2": 3642, "PBEsol": 3611}, "with_anharmonicity_per_cm": 3591, "harmonic_with_D_per_cm": 2756, "bond_Å": {"r²SCAN+rVV10": 0.963, "rev-vdW-DF2": 0.974, "PBEsol": 0.977}, "force_constant_eV_per_Å2": 49.5, "hydrogen_bond": "2.48 Å from H to O"}, {"assignment": "O–H stretch of hydrogen-bonded OH on Si", "at": "O105", "modes": 1, "harmonic_per_cm": {"r²SCAN+rVV10": 3634, "rev-vdW-DF2": 3487, "PBEsol": 3441}, "with_anharmonicity_per_cm": 3417, "harmonic_with_D_per_cm": 2647, "bond_Å": {"r²SCAN+rVV10": 0.969, "rev-vdW-DF2": 0.981, "PBEsol": 0.985}, "force_constant_eV_per_Å2": 45.3, "hydrogen_bond": "2.26 Å from H to Cl"}, {"assignment": "O–H stretch of hydrogen-bonded OH on Hf and Si", "at": "O104", "modes": 1, "harmonic_per_cm": {"r²SCAN+rVV10": 3537, "rev-vdW-DF2": 3392, "PBEsol": 3267}, "with_anharmonicity_per_cm": 3326, "harmonic_with_D_per_cm": 2576, "normal_intensity_km_per_mol": {"r²SCAN+rVV10": 0.4, "rev-vdW-DF2": 1.0, "PBEsol": 4.1}, "bond_Å": {"r²SCAN+rVV10": 0.978, "rev-vdW-DF2": 0.99, "PBEsol": 0.998}, "force_constant_eV_per_Å2": 42.9, "hydrogen_bond": "2.15 Å from H to O"}, {"assignment": "bend of OH on Hf and Si", "at": "O104", "modes": 1, "harmonic_per_cm": {"r²SCAN+rVV10": 1131, "rev-vdW-DF2": 1118, "PBEsol": 1143}, "harmonic_with_D_per_cm": 870, "normal_intensity_km_per_mol": {"r²SCAN+rVV10": 110, "rev-vdW-DF2": 88, "PBEsol": 82}, "in_plane_intensity_km_per_mol": {"PBEsol": 89}}, {"assignment": "Si–O stretch of O on Hf and Si", "at": "O98", "share_percent": 53, "mixed_with": "Hf–O stretch of O on Hf and Si (26%)", "modes": 1, "harmonic_per_cm": {"r²SCAN+rVV10": 1030, "rev-vdW-DF2": 998, "PBEsol": 1009}, "harmonic_with_D_per_cm": 1032, "normal_intensity_km_per_mol": {"r²SCAN+rVV10": 360, "rev-vdW-DF2": 350, "PBEsol": 350}, "bond_Å": {"r²SCAN+rVV10": 1.62, "rev-vdW-DF2": 1.631, "PBEsol": 1.629}, "force_constant_eV_per_Å2": 23.5}, {"assignment": "Si–O stretch of OH on Si", "at": "O105 O106", "share_percent": 70, "mixed_with": "motion of the slab's own bonds (20%)", "modes": 2, "harmonic_per_cm": {"r²SCAN+rVV10": 983, "rev-vdW-DF2": 957, "PBEsol": 969}, "range_per_cm": [967, 988], "by_field_per_cm": {"normal": 973, "in_plane": 983}, "harmonic_with_D_per_cm": 958, "normal_intensity_km_per_mol": {"r²SCAN+rVV10": 15, "rev-vdW-DF2": 2.4, "PBEsol": 3.9}, "in_plane_intensity_km_per_mol": {"PBEsol": 160}, "bond_Å": {"r²SCAN+rVV10": 1.615, "rev-vdW-DF2": 1.629, "PBEsol": 1.623}, "force_constant_eV_per_Å2": 28.7}, {"assignment": "bend of OH on Si", "at": "O105", "share_percent": 58, "mixed_with": "Si–O stretch of OH on Si (27%)", "modes": 1, "harmonic_per_cm": {"r²SCAN+rVV10": 911, "rev-vdW-DF2": 895, "PBEsol": 908}, "normal_intensity_km_per_mol": {"r²SCAN+rVV10": 59, "rev-vdW-DF2": 63, "PBEsol": 57}, "in_plane_intensity_km_per_mol": {"PBEsol": 200}}, {"assignment": "bend of OH on Si", "at": "O106", "share_percent": 70, "mixed_with": "Si–O stretch of OH on Si (16%)", "modes": 1, "harmonic_per_cm": {"r²SCAN+rVV10": 874, "rev-vdW-DF2": 858, "PBEsol": 870}}, {"assignment": "Si–O stretch of OH on Hf and Si", "at": "O104", "coupling_percent": 4, "modes": 1, "harmonic_per_cm": {"r²SCAN+rVV10": 830, "rev-vdW-DF2": 800, "PBEsol": 809}, "harmonic_with_D_per_cm": 808, "normal_intensity_km_per_mol": {"r²SCAN+rVV10": 40, "rev-vdW-DF2": 40, "PBEsol": 40}, "in_plane_intensity_km_per_mol": {"PBEsol": 280}, "bond_Å": {"r²SCAN+rVV10": 1.675, "rev-vdW-DF2": 1.688, "PBEsol": 1.685}, "force_constant_eV_per_Å2": 18.7}, {"assignment": "torsion of OH on Si", "at": "O105", "modes": 1, "harmonic_per_cm": {"r²SCAN+rVV10": 509, "rev-vdW-DF2": 501, "PBEsol": 529}, "harmonic_with_D_per_cm": 369}, {"assignment": "antisymmetric Hf–Cl stretch of Cl on Hf", "at": "Cl114 Cl115", "coupling_percent": 13, "modes": 1, "harmonic_per_cm": {"r²SCAN+rVV10": 356, "rev-vdW-DF2": 348, "PBEsol": 348}, "harmonic_with_D_per_cm": 353, "bond_Å": {"r²SCAN+rVV10": 2.367, "rev-vdW-DF2": 2.373, "PBEsol": 2.369}, "force_constant_eV_per_Å2": 12.0}], "strongest_left_out_for_their_coupling": ["torsion of OH on Si", "Hf–Cl stretch of Cl on Hf", "bend of OH on Hf and Si", "skeletal bend at Hf on three Cl and two O"]}, "after_the_step": {"moving_atoms": "HfSi₄C₄H₁₂O₅Cl₂", "modes_given": "44 of 84", "bands": [{"assignment": "O–H stretch of OH on Si", "at": "O106", "modes": 1, "harmonic_per_cm": {"r²SCAN+rVV10": 3814, "rev-vdW-DF2": 3659, "PBEsol": 3625}, "with_anharmonicity_per_cm": 3626, "harmonic_with_D_per_cm": 2778, "bond_Å": {"r²SCAN+rVV10": 0.962, "rev-vdW-DF2": 0.974, "PBEsol": 0.977}, "force_constant_eV_per_Å2": 50.0}, {"assignment": "O–H stretch of weakly hydrogen-bonded OH on Hf and Si", "at": "O104", "modes": 1, "harmonic_per_cm": {"r²SCAN+rVV10": 3621, "rev-vdW-DF2": 3485, "PBEsol": 3437}, "with_anharmonicity_per_cm": 3423, "harmonic_with_D_per_cm": 2636, "normal_intensity_km_per_mol": {"r²SCAN+rVV10": 2.0, "rev-vdW-DF2": 0.8, "PBEsol": 0.5}, "bond_Å": {"r²SCAN+rVV10": 0.973, "rev-vdW-DF2": 0.985, "PBEsol": 0.989}, "force_constant_eV_per_Å2": 44.7, "hydrogen_bond": "2.41 Å from H to O"}, {"assignment": "O–H stretch of hydrogen-bonded OH on Si", "at": "O105", "modes": 1, "harmonic_per_cm": {"r²SCAN+rVV10": 3319, "rev-vdW-DF2": 3200, "PBEsol": 3063}, "with_anharmonicity_per_cm": 3048, "harmonic_with_D_per_cm": 2422, "bond_Å": {"r²SCAN+rVV10": 0.985, "rev-vdW-DF2": 0.996, "PBEsol": 1.006}, "force_constant_eV_per_Å2": 38.6, "hydrogen_bond": "1.75 Å from H to O"}, {"assignment": "antisymmetric C–H stretch of CH₃ on C", "at": "C116 C118 C119", "modes": 6, "harmonic_per_cm": {"r²SCAN+rVV10": 3100, "rev-vdW-DF2": 3018, "PBEsol": 3031}, "range_per_cm": [3072, 3113], "with_anharmonicity_per_cm": 2973, "harmonic_with_D_per_cm": 2296, "normal_intensity_km_per_mol": {"r²SCAN+rVV10": 22, "rev-vdW-DF2": 20, "PBEsol": 35}, "in_plane_intensity_km_per_mol": {"PBEsol": 71}, "bond_Å": {"r²SCAN+rVV10": 1.094, "rev-vdW-DF2": 1.102, "PBEsol": 1.104}, "force_constant_eV_per_Å2": 29.8}, {"assignment": "symmetric C–H stretch of CH₃ on C", "at": "C116 C118 C119", "modes": 3, "harmonic_per_cm": {"r²SCAN+rVV10": 3010, "rev-vdW-DF2": 2936, "PBEsol": 2938}, "range_per_cm": [2996, 3024], "with_anharmonicity_per_cm": 2883, "harmonic_with_D_per_cm": 2163, "normal_intensity_km_per_mol": {"r²SCAN+rVV10": 4.1, "rev-vdW-DF2": 3.6, "PBEsol": 2.8}, "in_plane_intensity_km_per_mol": {"PBEsol": 29}, "bond_Å": {"r²SCAN+rVV10": 1.094, "rev-vdW-DF2": 1.102, "PBEsol": 1.104}, "force_constant_eV_per_Å2": 29.7}, {"assignment": "antisymmetric deformation of CH₃ on C", "at": "C116 C118 C119", "modes": 6, "harmonic_per_cm": {"r²SCAN+rVV10": 1495, "rev-vdW-DF2": 1451, "PBEsol": 1429}, "range_per_cm": [1461, 1504], "by_field_per_cm": {"normal": 1498, "in_plane": 1493}, "harmonic_with_D_per_cm": 1071, "normal_intensity_km_per_mol": {"r²SCAN+rVV10": 7.0, "rev-vdW-DF2": 7.0, "PBEsol": 8.3}, "in_plane_intensity_km_per_mol": {"PBEsol": 9.8}}, {"assignment": "umbrella of CH₃ on C", "at": "C116 C118 C119", "modes": 3, "harmonic_per_cm": {"r²SCAN+rVV10": 1389, "rev-vdW-DF2": 1355, "PBEsol": 1331}, "range_per_cm": [1380, 1410], "normal_intensity_km_per_mol": {"r²SCAN+rVV10": 15, "rev-vdW-DF2": 13, "PBEsol": 20}, "in_plane_intensity_km_per_mol": {"PBEsol": 56}}, {"assignment": "C–C stretch of CH₃ on C", "at": "C116 C118 C119", "share_percent": 34, "modes": 2, "harmonic_per_cm": {"r²SCAN+rVV10": 1263, "rev-vdW-DF2": 1230, "PBEsol": 1229}, "normal_intensity_km_per_mol": {"r²SCAN+rVV10": 8.8, "rev-vdW-DF2": 7.8, "PBEsol": 5.5}, "in_plane_intensity_km_per_mol": {"PBEsol": 34}, "bond_Å": {"r²SCAN+rVV10": 1.522, "rev-vdW-DF2": 1.527, "PBEsol": 1.521}, "force_constant_eV_per_Å2": 17.7}, {"assignment": "rock of CH₃ on C", "at": "C116 C118 C119", "share_percent": 62, "modes": 1, "harmonic_per_cm": {"r²SCAN+rVV10": 1187, "rev-vdW-DF2": 1152, "PBEsol": 1145}}, {"assignment": "bend of OH on Hf and Si", "at": "O104", "share_percent": 73, "modes": 1, "harmonic_per_cm": {"r²SCAN+rVV10": 1068, "rev-vdW-DF2": 1050, "PBEsol": 1044}}, {"assignment": "bend of OH on Si", "at": "O105", "share_percent": 58, "mixed_with": "rock of CH₃ on C (20%)", "modes": 1, "harmonic_per_cm": {"r²SCAN+rVV10": 1050, "rev-vdW-DF2": 1036, "PBEsol": 1061}}, {"assignment": "rock of CH₃ on C", "at": "C116 C118 C119", "share_percent": 70, "modes": 2, "harmonic_per_cm": {"r²SCAN+rVV10": 1046, "rev-vdW-DF2": 1016, "PBEsol": 1001}, "harmonic_with_D_per_cm": 831, "normal_intensity_km_per_mol": {"r²SCAN+rVV10": 2.0, "rev-vdW-DF2": 18, "PBEsol": 15}}, {"assignment": "Si–O stretch of O on Hf and Si", "at": "O98", "share_percent": 41, "mixed_with": "Hf–O stretch of O on Hf and Si (18%)", "modes": 1, "harmonic_per_cm": {"r²SCAN+rVV10": 1036, "rev-vdW-DF2": 1007, "PBEsol": 1016}, "bond_Å": {"r²SCAN+rVV10": 1.613, "rev-vdW-DF2": 1.624, "PBEsol": 1.623}, "force_constant_eV_per_Å2": 24.8}, {"assignment": "Si–O stretch of OH on Si", "at": "O105 O106", "share_percent": 78, "mixed_with": "motion of the slab's own bonds (15%)", "modes": 2, "harmonic_per_cm": {"r²SCAN+rVV10": 968, "rev-vdW-DF2": 939, "PBEsol": 956}, "range_per_cm": [961, 981], "harmonic_with_D_per_cm": 961, "bond_Å": {"r²SCAN+rVV10": 1.613, "rev-vdW-DF2": 1.626, "PBEsol": 1.621}, "force_constant_eV_per_Å2": 29.0}, {"assignment": "rock of CH₃ on C", "at": "C116 C118 C119", "modes": 1, "harmonic_per_cm": {"r²SCAN+rVV10": 957, "rev-vdW-DF2": 932, "PBEsol": 912}, "harmonic_with_D_per_cm": 726, "in_plane_intensity_km_per_mol": {"PBEsol": 2.0}}, {"assignment": "C–O stretch of O on C and Hf", "at": "O120", "share_percent": 55, "mixed_with": "Hf–O stretch of O on C and Hf (18%)", "modes": 1, "harmonic_per_cm": {"r²SCAN+rVV10": 941, "rev-vdW-DF2": 914, "PBEsol": 933}, "harmonic_with_D_per_cm": 895, "bond_Å": {"r²SCAN+rVV10": 1.454, "rev-vdW-DF2": 1.463, "PBEsol": 1.454}, "force_constant_eV_per_Å2": 11.6}, {"assignment": "rock of CH₃ on C", "at": "C116 C118 C119", "share_percent": 51, "mixed_with": "C–C stretch of CH₃ on C (40%)", "modes": 2, "harmonic_per_cm": {"r²SCAN+rVV10": 919, "rev-vdW-DF2": 895, "PBEsol": 889}, "harmonic_with_D_per_cm": 740}, {"assignment": "bend of OH on Si", "at": "O106", "share_percent": 71, "modes": 1, "harmonic_per_cm": {"r²SCAN+rVV10": 868, "rev-vdW-DF2": 855, "PBEsol": 869}}, {"assignment": "Si–O stretch of OH on Hf and Si", "at": "O104", "modes": 1, "harmonic_per_cm": {"r²SCAN+rVV10": 836, "rev-vdW-DF2": 808, "PBEsol": 813}, "harmonic_with_D_per_cm": 851, "bond_Å": {"r²SCAN+rVV10": 1.671, "rev-vdW-DF2": 1.683, "PBEsol": 1.682}, "force_constant_eV_per_Å2": 19.2}, {"assignment": "torsion of OH on Si", "at": "O105", "share_percent": 46, "mixed_with": "C–C stretch of CH₃ on C (37%)", "modes": 1, "harmonic_per_cm": {"r²SCAN+rVV10": 810, "rev-vdW-DF2": 790, "PBEsol": 839}}, {"assignment": "C–C stretch of CH₃ on C", "at": "C116 C118 C119", "share_percent": 45, "mixed_with": "torsion of OH on Si (34%)", "modes": 1, "harmonic_per_cm": {"r²SCAN+rVV10": 780, "rev-vdW-DF2": 760, "PBEsol": 773}, "normal_intensity_km_per_mol": {"r²SCAN+rVV10": 0.3, "rev-vdW-DF2": 0.4, "PBEsol": 2.6}, "bond_Å": {"r²SCAN+rVV10": 1.522, "rev-vdW-DF2": 1.528, "PBEsol": 1.521}, "force_constant_eV_per_Å2": 17.6}, {"assignment": "skeletal bend at C on three C and O", "at": "C117", "share_percent": 37, "mixed_with": "skeletal bend at Hf on two Cl and three O (27%); rock of CH₃ on C (27%)", "modes": 1, "harmonic_per_cm": {"r²SCAN+rVV10": 481, "rev-vdW-DF2": 466, "PBEsol": 463}, "harmonic_with_D_per_cm": 437, "normal_intensity_km_per_mol": {"r²SCAN+rVV10": 1.0, "rev-vdW-DF2": 0.9, "PBEsol": 0.5}}, {"assignment": "Hf–Cl stretch of Cl on Hf", "at": "Cl113", "share_percent": 52, "coupling_percent": 8, "modes": 2, "harmonic_per_cm": {"r²SCAN+rVV10": 361, "rev-vdW-DF2": 351, "PBEsol": 349}, "harmonic_with_D_per_cm": 343, "bond_Å": {"r²SCAN+rVV10": 2.351, "rev-vdW-DF2": 2.356, "PBEsol": 2.345}, "force_constant_eV_per_Å2": 12.3}, {"assignment": "torsion of CH₃ on C", "at": "C116", "modes": 1, "harmonic_per_cm": {"r²SCAN+rVV10": 311, "rev-vdW-DF2": 277, "PBEsol": 274}, "harmonic_with_D_per_cm": 223, "normal_intensity_km_per_mol": {"r²SCAN+rVV10": 0.0, "rev-vdW-DF2": 0.1, "PBEsol": 0.1}, "in_plane_intensity_km_per_mol": {"PBEsol": 0.6}}], "strongest_left_out_for_their_coupling": ["bend of OH on Hf and Si", "Hf–O stretch of OH on Hf and Si", "Hf–O stretch of O on C and Hf", "skeletal bend at C on three C and O", "Hf–Cl stretch of Cl on Hf", "Hf–O stretch of O on Hf and Si"]}, "difference_spectrum": {"about": "r²SCAN+rVV10's harmonic spectrum of the moving groups alone, after the step less before, for a field along the normal, with Gaussian lines 20 cm⁻¹ wide at half height. A band that only shifts makes a loss beside a gain, though one of the two can be too low or too weak to be listed. Gases aren't included. Nor are any groups that were held, whose intensities can change by as much or more, as an adsorbate screens or turns them.", "peaks": [{"per_cm": 3814, "mostly": "O–H stretch of OH on Si"}, {"per_cm": 3783, "mostly": "O–H stretch of weakly hydrogen-bonded OH on Si"}, {"per_cm": 3634, "mostly": "O–H stretch of hydrogen-bonded OH on Si"}, {"per_cm": 3319, "mostly": "O–H stretch of hydrogen-bonded OH on Si"}, {"per_cm": 3104, "gain": 18, "mostly": "antisymmetric C–H stretch of CH₃ on C"}, {"per_cm": 3018, "mostly": "symmetric C–H stretch of CH₃ on C"}, {"gain": 5.7, "mostly": "antisymmetric deformation of CH₃ on C"}, {"per_cm": 1410, "gain": 3.8, "mostly": "umbrella of CH₃ on C"}, {"per_cm": 1382, "mostly": "umbrella of CH₃ on C"}, {"per_cm": 1263, "gain": 8.7, "mostly": "C–C stretch of CH₃ on C"}, {"per_cm": 1187, "mostly": "rock of CH₃ on C"}, {"per_cm": 1131, "mostly": "bend of OH on Hf and Si"}], "held_groups": "By PBEsol's forces in fields of ±0.1 V/Å, and with each bond as a local mode, the held bonds' stretches' summed normal intensity goes from 161 to 151 km/mol for 4 O–H."}, "run_times": ["r²SCAN+rVV10 relaxation in VASP, after a rough warm-up in PBEsol, 2 runs (115 to 128 atoms): 1,047 to 1,175 s each on 32 vCPUs (AMD EPYC, Intel Xeon).", "r²SCAN+rVV10 force constants and dipole derivatives by finite differences in VASP, after a rough warm-up in PBEsol, 18 runs (115 to 128 atoms): 1,103 to 10,712 s each on 32 vCPUs (AMD EPYC, Intel Xeon).", "rev-vdW-DF2 relaxation in VASP, after a rough warm-up in PBEsol, 2 runs (115 to 128 atoms): 2,046 to 3,383 s each on 16 vCPUs (AMD EPYC, Intel Xeon).", "rev-vdW-DF2 force constants and dipole derivatives by finite differences in VASP, after a rough warm-up in PBEsol, 15 runs (115 to 128 atoms): 1,202 to 9,294 s each on 16 vCPUs (AMD EPYC).", "PBEsol relaxation in VASP, after a rough warm-up in PBEsol, 2 runs (115 to 128 atoms): 1,551 to 1,676 s each on 16 vCPUs (AMD EPYC).", "PBEsol force constants and dipole derivatives by finite differences in VASP, after a rough warm-up in PBEsol, 15 runs (115 to 128 atoms): 535 to 9,210 s each on 16 vCPUs (AMD EPYC, Intel Xeon).", "PBEsol Born charges by perturbation theory in VASP, after a rough warm-up in PBEsol, 2 runs (115 to 128 atoms): 5,323 to 13,859 s each on 16 vCPUs (AMD EPYC).", "PBEsol forces in two fields along the normal in VASP, after a rough warm-up in PBEsol, 2 runs (115 to 128 atoms): 295 to 451 s each on 16 vCPUs (AMD EPYC)."]}